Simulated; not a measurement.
{"formula": "La2Mg3Ag", "space_group": "Pmm2", "property": "relaxed structure and formation energy", "method": {"name": "r²SCAN", "program": "dft", "known_error": "On alloys and other crystals with few anions or none in our tests, it missed measured formation enthalpies by 0.05 eV per atom and volumes by 1.5% on average. Its competing phases and elements may have used any of our builds. Put on one zero, their energies agreed within 0.13 meV per atom in nine of ten, but about one magnetic run in fifty ended in another state."}, "notes": ["A learned potential took the relaxation's first steps, and DFT finished it. No distortion of lower symmetry was looked for, except any that an order of spins or orbitals brings, so the crystal may be unstable against one.", "The hull is built from a list of measured and predicted phases of these elements, in the same method. Most of those were relaxed by a learned potential and then loosely by DFT, which in a few left the potential's cell as it was.", "In our tests the cohesive energies of 22 transition metals missed by 0.4 eV per atom on average, and a compound carries its elements' errors in proportion.", "The states at the Fermi level are averaged over about 0.1 eV.", "A label such as La1 counts that element's sites, in the structure's order.", "The formation energy is relative to double hcp La, hcp Mg and fcc Ag.", "Our list of phases has no other structure of this formula, so none was compared."], "values": {"formation_energy_eV_per_atom": -0.145, "energy_above_hull_meV_per_atom": 64, "cohesive_energy_eV_per_atom": 2.79, "band_gap_eV": 0.0, "states_at_fermi_level_per_eV_per_atom": 0.72, "unenhanced_sommerfeld_coefficient_mJ_per_K2_per_mol_of_atoms": 1.71, "density_g_per_cm3": 4.69, "volume_Å3_per_atom": 27.05, "magnetic_order": "none", "dimensions_of_bonding": 3, "is_polar": true, "nearest_neighbours_Å": {"Mg–Ag": 2.97, "Mg–Mg": 3.03, "La–Mg": 3.36, "La–Ag": 3.38}, "neighbours": {"La1": "8 Mg (2 at 3.36, 4 at 3.51 and 2 at 3.56 Å), 4 Ag at 3.41 Å and 2 La at 3.42 Å", "La2": "2 Ag at 3.38 Å, 10 Mg (4 at 3.42, 4 at 3.54 and 2 at 3.61 Å) and 2 La at 3.42 Å", "Mg1": "2 Ag at 3.03 Å, 3 Mg (1 at 3.05 and 2 at 3.42 Å) and 6 La (2 at 3.36 and 4 at 3.42 Å)", "Mg2": "5 Mg (2 at 3.03, 1 at 3.05 and 2 at 3.42 Å) and 6 La (4 at 3.54 and 2 at 3.56 Å)", "Mg3": "1 Ag at 2.97 Å, 4 Mg (2 at 3.03 and 2 at 3.42 Å) and 6 La (4 at 3.51 and 2 at 3.61 Å)", "Ag": "3 Mg (1 at 2.97 and 2 at 3.03 Å), 6 La (2 at 3.38 and 4 at 3.41 Å) and 2 Ag at 3.42 Å"}, "lowest_mixture_of_other_formulas": [{"formula": "LaMg2", "space_group": "Fd-3m", "share_of_atoms": 0.5, "formation_energy_eV_per_atom": -0.15, "structure_is_from": "the Materials Project"}, {"formula": "LaMgAg", "space_group": "P-62m", "share_of_atoms": 0.5, "formation_energy_eV_per_atom": -0.268, "structure_is_from": "the Materials Project"}], "energy_above_that_mixture_meV_per_atom": 64}, "structure": {"cell": {"a": 3.423, "b": 5.234, "c": 9.06}, "sites": [["La", "1a", 0, 0, 0], ["La", "1b", 0, 0.5, 0.4728], ["Mg", "1c", 0.5, 0, 0.3196], ["Mg", "1c", 0.5, 0, 0.656], ["Mg", "1d", 0.5, 0.5, 0.8238], ["Ag", "1d", 0.5, 0.5, 0.1511]], "relaxed_in": "r²SCAN", "before_relaxation": {"source": "a calculated one from the Alexandria database", "space_group": "Pmm2", "cell": {"a": 3.466, "b": 5.217, "c": 9.027}, "sites": [["La", "1a", 0, 0, 0], ["La", "1b", 0, 0.5, 0.4771], ["Mg", "1c", 0.5, 0, 0.3212], ["Mg", "1c", 0.5, 0, 0.6575], ["Mg", "1d", 0.5, 0.5, 0.8268], ["Ag", "1d", 0.5, 0.5, 0.1538]]}}, "notes_on_the_results": {"notes": ["No lower state came from starting with parallel or opposed spins. The first, coarse run had moments, which died in the relaxation."]}, "run_times": {"relaxation_and_ground_state": ["The learned potential PET-MAD, first guess at the structure, which DFT may not use (6 atoms): 11 s on 4 vCPUs (AMD EPYC).", "r²SCAN single point, 12 runs: from 9 s (6 atoms, 192 k-points, light settings) to 53 s (12 atoms, 96 k-points, spin-polarised, light settings) on 4 vCPUs (AMD EPYC), summing to 5.3 min.", "r²SCAN relaxation, 2 runs (6 atoms, 240 k-points, spin-polarised, 5 steps): 15 s each on 16 vCPUs (AMD EPYC).", "r²SCAN single point with band energies (6 atoms, 288 k-points, bands at 255 k-points): 11 s on 16 vCPUs (AMD EPYC).", "Together these used 33 vCPU-minutes."]}}